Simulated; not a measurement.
{"formula": "NaClO4", "space_group": "Cmcm", "property": "band gap under pressure", "method": {"name": "r²SCAN, from cells of slightly less and more volume with the shape and atoms relaxed, at 0 K", "program": "dft", "known_error": "In our tests of r²SCAN on nine mostly stiff crystals without moments, the gap's dE/d ln V was on average 1.0 eV from the measured one and its dE/dP 7 meV per GPa, though a soft crystal's error per GPa can be many times that."}, "notes": ["The remaining notes are on the crystal's structure and ground state.", "The gap in r²SCAN is typically 20 to 30% too narrow, by our tests."], "structure": {"cell": {"a": 7.051, "b": 6.375, "c": 7.044}, "sites": [["Na", "4c", 0, 0.1571, 0.25], ["Cl", "4c", 0, 0.6605, 0.25], ["O", "8f", 0, 0.2057, 0.5842], ["O", "8g", 0.1664, 0.5274, 0.25]], "relaxed_in": "r²SCAN", "starting_structure": "a measured one from the Crystallography Open Database"}, "values": {"gap_slope_with_pressure_meV_per_GPa": 109, "gap_slope_with_log_volume_eV": -2.82, "least_direct_gap_slope_with_log_volume_eV": -3.63, "hydrostatic_bulk_modulus_GPa": 25.9}, "ground_state": {"method": "r²SCAN", "program": "dft", "energy_above_hull_meV_per_atom": 66, "band_gap_eV": 6.63, "magnetic_order": "none"}, "notes_on_the_results": {"notes": ["With 2% less and more volume (steps of 0.02 in ln V), and the shape and atoms relaxed, the pressure changes by +0.55 and −0.48 GPa, which is a bulk modulus of 25.9 GPa. Each 1% of volume changes a by 0.36%, b by 0.33% and c by 0.31%.", "The r²SCAN gap changes by +57 meV when squeezed and by −56 meV when stretched, so dE/d ln V is −2.82 eV and dE/dP is 108.7 meV per GPa.", "The least direct gap changes by +73 meV when squeezed and by −72 meV when stretched, so its dE/d ln V is −3.63 eV and its dE/dP is 140.1 meV per GPa."]}, "run_times": {"this_property": ["r²SCAN relaxation in a fixed cell, 6 runs (12 atoms, 256 k-points): from 8 s (2 steps) to 14 s (5 steps) on 16 vCPUs (AMD EPYC), summing to 65 s.", "r²SCAN single point with band energies, 3 runs (12 atoms, 72 k-points, bands at 42 k-points): 8 s each on 4 vCPUs (AMD EPYC), summing to 24 s.", "Together these used 19 vCPU-minutes."]}}